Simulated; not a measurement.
{"material": "amorphous Hf₅₀Lu₅₀ oxide", "nominal_atomic_percent": {"Hf": 18.18, "Lu": 18.18, "O": 63.64}, "how_its_cells_were_made": "The learned potential PET-MAD-S 1.6 cooled 6 melts of about 99 atoms (starting temperature 4300 to 4500 K) at 98 to 290 K/ps, with its pressure corrected to DFT's, to 45% of their starting temperature, and then to 300 K in a few ps. VASP, in r²SCAN+rVV10 without spin, then relaxed each glass's atoms and volume at 0 K. Springs kept the hot anions from pairing. So fast a quench leaves more disorder than a real glass has, and the composition may really crystallise or unmix.", "cell": "Number 3 of 6. One cell's values scatter about the glass's.", "atoms_in_the_cell": {"Hf": 18, "Lu": 18, "O": 63}, "structure": {"method": "A learned potential's quench, last relaxed in r²SCAN+rVV10 by our DFT code.", "cubic_cell_side_angstrom": 11.021, "positions_angstrom": {"Hf": [[8.18, 1.36, 7.71], [10.76, 0.5, 9.72], [6.73, 3.45, 3.45], [2.66, 9.84, 5.1], [9.43, 6.67, 9.49], [4.58, 6.49, 3.85], [4.02, 8.48, 0.52], [0.99, 10.09, 2.1], [10.52, 10.15, 6.74], [2.4, 4.69, 6.01], [4.44, 10.45, 8.54], [3.35, 2.74, 9.26], [9.02, 9.2, 1.46], [1.72, 8.39, 8.45], [3.48, 2.0, 3.64], [10.66, 6.28, 6.08], [5.78, 0.94, 5.78], [5.31, 0.79, 0.79]], "Lu": [[6.91, 3.59, 10.01], [1.02, 7.02, 3.12], [4.7, 5.94, 9.42], [8.19, 6.36, 3.91], [10.28, 3.59, 8.44], [1.4, 5.85, 10.66], [1.49, 1.81, 6.92], [7.6, 8.71, 6.35], [6.9, 6.52, 0.87], [7.36, 9.23, 9.59], [8.8, 1.28, 1.04], [7.51, 5.28, 6.92], [9.81, 4.56, 1.1], [3.82, 4.78, 1.4], [4.5, 7.55, 6.69], [6.03, 9.18, 3.15], [1.61, 2.16, 0.9], [8.49, 0.3, 4.01]], "O": [[10.73, 8.42, 1.87], [0.35, 7.41, 9.6], [4.73, 10.08, 1.66], [0.23, 8.19, 6.9], [8.66, 6.9, 5.92], [7.44, 4.56, 4.93], [5.16, 7.47, 2.04], [10.29, 1.31, 7.26], [2.92, 6.06, 2.91], [8.61, 10.37, 7.88], [8.14, 2.14, 2.93], [3.23, 9.24, 9.68], [0.8, 0.19, 0.33], [5.75, 7.74, 10.38], [6.33, 7.46, 4.82], [1.53, 6.39, 5.35], [0.99, 2.08, 9.21], [5.63, 4.93, 0.15], [6.13, 0.92, 7.74], [10.29, 6.16, 4.09], [10.51, 2.62, 1.06], [7.79, 1.49, 5.75], [0.47, 5.7, 1.47], [3.98, 8.4, 4.6], [1.29, 9.12, 3.89], [2.67, 3.27, 2.37], [9.55, 5.56, 7.8], [2.41, 2.86, 5.18], [5.34, 2.6, 4.82], [2.97, 6.78, 8.18], [2.54, 3.94, 10.72], [9.26, 9.72, 5.29], [3.68, 1.47, 10.9], [8.26, 7.79, 8.33], [7.46, 10.57, 2.12], [5.15, 2.02, 2.39], [5.04, 3.69, 9.0], [0.35, 4.32, 6.56], [3.37, 6.55, 0.06], [8.23, 5.29, 10.49], [6.63, 10.37, 4.86], [1.12, 10.99, 5.89], [9.18, 1.85, 9.62], [7.96, 4.95, 2.23], [2.57, 3.76, 7.74], [5.75, 9.22, 7.58], [7.97, 3.42, 8.01], [5.37, 4.87, 2.94], [3.97, 0.32, 4.93], [9.1, 10.46, 10.79], [5.66, 10.58, 10.11], [8.49, 7.88, 10.96], [6.89, 1.92, 0.23], [4.15, 5.63, 5.62], [2.19, 0.67, 2.74], [3.34, 1.05, 7.97], [10.01, 10.86, 2.45], [5.9, 6.31, 7.73], [0.55, 10.14, 8.58], [7.78, 7.94, 2.5], [3.05, 9.29, 7.04], [10.66, 4.83, 10.07], [2.26, 8.72, 1.37]]}}, "density": {"method": "The volume that VASP's r²SCAN+rVV10 gave after the learned potential's quench.", "known_error": "It was 4% from the measured density (root mean square) in 45 oxide glasses and dense films.", "g_per_cm3": 9.14}, "thermal_conductivity": {"method": "Calculated by the harmonic theory of Allen and Feldman, in r²SCAN+rVV10 without spin, by our plane-wave PAW DFT code. That relaxed the cell's atoms again at its volume, to 0.003 eV/Å, and found its force constants by perturbation theory, at 500 eV and Γ. They were interpolated to 4×4×4 wavevectors, with the long-ranged forces of the Born charges. A mode's diffusivity sums its couplings to the others by the heat flux, and we gave that sum's delta function a Gaussian's standard deviation of 1 meV, which is four spacings of the lower half of the modes. The modes have Bose–Einstein statistics, and the structure is frozen at every temperature. Anharmonicity, the long free paths of sound waves, any electrons' heat and a film's interfaces are left out.", "known_error": "It usually reads low, and it failed its check on films. For about 55 bulk oxide glasses at room temperature, it gave a median 0.8 of the measured value, and 0.65 to 1.1 for eight in ten. About a quarter of those were measured as diffusivities, which we multiplied by our own heat capacities. For 19 oxide and nitride films the median was 0.8 too, but that range was 0.5 to 1.6, and it predicted the changes between one laboratory's films no better than assuming none. In–Zn and In–Ga–Zn oxides read 0.45 to 0.75, and no oxide of Hf or Zr could be checked. Other temperatures are nearly unchecked, and the cold values can be much lower still, as Si₃N₄'s was at 100 K.", "at_300_k_w_per_m_k": 0.747, "along_x_y_and_z_at_300_k_w_per_m_k": [0.764, 0.744, 0.734], "by_temperature_w_per_m_k": {"100 K": 0.402, "150 K": 0.535, "200 K": 0.631, "250 K": 0.699, "300 K": 0.747, "400 K": 0.806, "500 K": 0.838, "600 K": 0.857}}, "dielectric_response": {"method": "Perturbation theory in r²SCAN+rVV10 by our DFT code, on a shifted 2×2×2 mesh, with the ions' part from the harmonic modes at Γ. One soft mode can dominate that part in a cell.", "known_error": "These weren't themselves checked against measurements. In 356 oxide cells both constants were a median 2% above those of a method in VASP, whose static constant erred by about 25% against measured oxides. That one was 1.6 to 1.8 times too high for five of nine films with much La or Zr, and only 0.4 to 0.6 of the four highest measured constants, those of Nb₂O₅, SrTa₂O₆, LaLuO₃ and a bismuth borate.", "electronic_dielectric_constant": 4.04, "static_dielectric_constant": 16.5, "mean_born_charges_e": {"Hf": 4.91, "Lu": 3.66, "O": -2.45}}, "notes_on_the_results": {"remarks": ["1 of the 6 melts showed Bragg peaks at first, and ended amorphous only when cooled again, faster."]}, "run_times": ["r²SCAN+rVV10 relaxation, perturbation theory with a field and Allen–Feldman sums in our DFT code (99 atoms): 1,095 s on 16 vCPUs (AMD EPYC)."]}